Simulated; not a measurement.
{"formula": "Cs2Ag2CdCl6", "space_group": "R-3m", "property": "orbital make-up of the electronic states", "method": {"name": "r²SCAN+rVV10, with Löwdin's projections of the states", "program": "our DFT code", "known_error": "In our tests on 61 crystals, our DFT code and VASP agreed within 0.05 eV on a centre and 1 point on a share nine times in ten, but another choice of orbitals often changes a share by 10 to 60% of itself, and typically moves a centre by 0.1 eV, or by 0.3 for an early metal's d and 0.7 for a metal's p."}, "notes": ["Our DFT code projects the states on free atoms' orbitals, made orthogonal by Löwdin's method, and our own script averages over energy, so counts and shares are approximate.", "A shell's centre is the mean energy of the middle 80% of its filled states, over all its element's atoms, and its marks are the means around their 10% and 90% points. Its count includes its share of the bonds, so a formally empty shell has one too.", "In our tests against measurement (in arXiv:1505.05245 and arXiv:2007.11150), r²SCAN put the d states of Zn and Cd 1.6 to 3.2 eV too high.", "Energies are from the valence-band top, and states are counted down to −12 eV, or −17 for Cs 5p, Cd 4d and Cl 3p. A shell may have gaps between its marks, so its centre is a mean and needn't be a level. Weight in a distant band can pull a mark far out, and the centre too.", "The shares of the highest filled and the lowest empty state are means over any states that are degenerate with them. Those within 0.3 eV can differ, since a flatter band nearby can outweigh that state.", "The empty d shell of Cs isn't projected on, so the other atoms' shares take in part of that weight.", "These states are calculated without spin–orbit coupling, which would split Cs 5p.", "The remaining notes are on the crystal's structure and ground state.", "r²SCAN+rVV10 puts Cu's and Ag's filled d levels too high, so such a compound's gap is typically 1 to 2 eV too narrow, and can close."], "caution": "Some of these results are doubtful; see the notes after them.", "values": {"filled_shells": {"Cs 5p": {"electrons_per_atom": 6.0, "centre_eV": -6.96, "lower_mark_eV": -7.1, "upper_mark_eV": -6.9}, "Ag 4d": {"electrons_per_atom": 9.9, "centre_eV": -2.18, "lower_mark_eV": -3.5, "upper_mark_eV": -0.4}, "Cd 4d": {"electrons_per_atom": 10.0, "centre_eV": -7.18, "lower_mark_eV": -7.3, "upper_mark_eV": -6.4}, "Cl 3p": {"electrons_per_atom": 5.7, "centre_eV": -2.02, "lower_mark_eV": -4.0, "upper_mark_eV": -0.5}}, "shares_within_0.3_eV_of_the_valence_band_top_percent": {"Cl 3p": 59, "Ag 4d": 38, "Cd 4d": 1, "the rest": 2}, "shares_within_0.3_eV_of_the_conduction_band_bottom_percent": {"Cl 3p": 7, "Ag 4d": 3, "the rest": 90}, "shares_of_the_highest_filled_state_percent": {"Cl 3p": 60, "Ag 4d": 37, "Cd 4d": 2, "the rest": 1}, "shares_of_the_lowest_empty_state_percent": {"Cl 3p": 4, "Ag 4d": 3, "the rest": 94}}, "structure": {"cell": {"a": 7.761, "c": 19.059}, "sites": [["Cs", "6c", 0, 0, 0.2367], ["Ag", "6c", 0, 0, 0.4255], ["Cd", "3a", 0, 0, 0], ["Cl", "18h", 0.1511, 0.8489, 0.0859]], "relaxed_in": "r²SCAN+rVV10", "starting_structure": "a calculated one from the Alexandria database"}, "ground_state": {"method": "r²SCAN+rVV10", "program": "our DFT code", "energy_above_hull_meV_per_atom": 64, "magnetic_order": "none"}, "notes_on_the_results": {"notes": ["The highest energy at which Cs 5p holds most of the states is −6.89 eV, and the next band begins 1.90 eV above that.", "The rest of the states lies in shells that aren't named, such as most elements' outer s, or in no orbital, as between the atoms. At the conduction-band bottom it is so large that the named shells are a poor description. Most metals' empty p shells aren't projected on, so their neighbours' counts and shares take in part of that weight."]}, "run_times": {"this_property": ["Our DFT code, r²SCAN+rVV10 single point with density of states (11 atoms, 4×4×4 k-mesh, 9×9×9 k-mesh for the density of states): 8 s on 16 vCPUs (AMD EPYC)."]}}